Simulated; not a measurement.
{"formula": "TlCaLaBr6", "space_group": "P-31c", "property": "refractive index and optical absorption", "method": {"name": "r²SCAN with spin–orbit coupling, by independent particles, with the shift that would give HSE06's gap without the coupling, and without excitons, local fields or phonons", "program": "dft", "known_error": "In our tests it missed 15 measured gaps of compounds of Tl, Pb or Bi by 0.4 eV on average, mostly too low, and eight refractive indices were 4% too high."}, "notes": ["Each transition is smeared by 0.1 eV, which limits how well an onset is placed.", "r²SCAN misplaces the f levels of La, so the transitions from or to them are unreliable.", "In our tests on five halides of Tl or Pb, HSE06's gap with the coupling was 0.4 to 1.0 eV narrower than the measured one.", "The remaining notes are on the crystal's structure and ground state.", "Without spin–orbit coupling, the gap in r²SCAN+rVV10 of a halide of Tl or Pb is typically about 10% too narrow.", "With spin–orbit coupling a gap in r²SCAN+rVV10 is usually too narrow, so it needn't be nearer the real one than the gap without."], "structure": {"cell": {"a": 7.561, "c": 13.561}, "sites": [["Tl", "2b", 0, 0, 0], ["Ca", "2c", "1/3", "2/3", 0.25], ["La", "2d", "2/3", "1/3", 0.25], ["Br", "12i", 0.006, 0.3712, 0.128]], "relaxed_in": "r²SCAN+rVV10", "starting_structure": "a calculated one from the Alexandria database"}, "values": {"refractive_index_at_long_wavelengths": 1.82, "electronic_permittivity": 3.33, "refractive_index_at_589_nm": 1.87, "refractive_index_at_589_nm_by_polarisation": {"across c": 1.88, "along c": 1.85}, "birefringence_at_long_wavelengths": 0.021, "birefringence_at_589_nm": 0.022, "abbe_number": 27, "onset_of_direct_absorption_at_1_per_μm_eV": 4.85, "onset_above_band_gap_eV": 0.43, "onset_of_direct_absorption_at_10_per_μm_eV": 5.2, "direct_absorption_at_589_nm_per_μm": 0, "efficiency_of_an_ideal_solar_cell_0.5_μm_thick_by_direct_absorption_percent": 0.0}, "ground_state": {"method": "r²SCAN+rVV10", "program": "dft", "energy_above_hull_meV_per_atom": 67, "magnetic_order": "none"}, "notes_on_the_results": {"notes": ["Every transition is moved up by 1.03 eV, which without the coupling would make the least direct gap 4.75 eV, as in HSE06. The coupling narrows r²SCAN's least direct gap by 0.12 eV, to 3.59 eV, which the shift makes 4.63 eV. It narrows r²SCAN's band gap by 0.12 eV, and the same change turns the 4.54 eV in HSE06 into 4.42 eV.", "The polarisations' onsets lie close together: their spread, from where one reaches 1 per μm to where all do, is 0.07 eV.", "Up to 12 eV, the mean ε₂, smoothed by 0.1 eV, has peaks of 4.2 at 6.8 eV and 4.1 at 7.8 eV.", "Without the coupling, by the same functional and shift, absorption would reach 1 per μm at 4.95 eV, which is 0.41 eV above its band gap of 4.54 eV; the spread between polarisations would be 0.09 eV; the index at 589 nm would be 1.86; the Abbe number would be 28.3; a film's efficiency would be 0.0%."]}, "run_times": {"this_property": ["r²SCAN single point, 2 runs (18 atoms): 15 s (18 k-points) and 21 s (75 k-points) on 4 vCPUs (Intel Xeon).", "r²SCAN single point with band energies, 2 runs (18 atoms, 18 k-points): 8 s (bands at 21 k-points) and 11 s (bands at 30 k-points) on 16 vCPUs.", "HSE06 single point with band energies (18 atoms, 12 k-points, bands at 2 k-points): 21 s on 16 vCPUs (AMD EPYC).", "r²SCAN+SOC single point with band energies (18 atoms, 18 k-points, with a search for the band edges over many further k-points): 15 s on 16 vCPUs (AMD EPYC).", "r²SCAN+SOC single point with independent-particle optics (18 atoms, 48 k-points, 1,296-point k-mesh for the optics, 446 bands): 14 min on 16 vCPUs (AMD EPYC).", "r²SCAN single point with independent-particle optics (18 atoms, 48 k-points, 1,296-point k-mesh for the optics, 223 bands): 63 s on 16 vCPUs (AMD EPYC).", "r²SCAN single point with independent-particle optics (18 atoms, 32 k-points, 223 bands, k·p interpolation between the k-points): 3.1 min on 4 vCPUs (Intel Xeon).", "Together these used 4.4 vCPU-hours."]}}